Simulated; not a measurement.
{"formula": "SrHF", "space_group": "P4/nmm", "property": "refractive index and optical absorption", "method": {"name": "r²SCAN by independent particles, moved to HSE06's gap, without excitons, local fields, phonons or spin–orbit coupling", "program": "dft", "known_error": "In our tests on 54 crystals with direct gaps over 1.2 eV, it missed the refractive index measured below the gap by 3% on average, while Abbe numbers were about a quarter too high, and absorption near the edge was often only half the measured."}, "notes": ["The onsets share the error of HSE06's gap. In our tests on 150 semiconductors to which it gave 1 to 4 eV, HSE06 missed the measured gap by 0.3 eV on average, and was up to about 1 eV too narrow in ionic ones.", "The remaining notes are on the crystal's structure and ground state.", "The gap in r²SCAN is typically 20 to 30% too narrow, by our tests."], "structure": {"origin_choice": 2, "cell": {"a": 4.118, "c": 5.818}, "sites": [["Sr", "2c", 0.25, 0.25, 0.2546], ["H", "2a", 0.75, 0.25, 0], ["F", "2b", 0.75, 0.25, 0.5]], "relaxed_in": "r²SCAN", "starting_structure": "a calculated one, made by putting other elements into a structure from the Materials Project or the Crystallography Open Database and relaxing it with the learned potential PET-OMat"}, "values": {"refractive_index_at_long_wavelengths": 1.62, "electronic_permittivity": 2.61, "refractive_index_at_589_nm": 1.64, "refractive_index_at_589_nm_by_polarisation": {"across c": 1.65, "along c": 1.62}, "birefringence_at_long_wavelengths": 0.024, "birefringence_at_589_nm": 0.031, "abbe_number": 33, "onset_of_direct_absorption_at_1_per_μm_eV": 4.91, "onset_above_band_gap_eV": 0.92, "onset_of_direct_absorption_at_10_per_μm_eV": 5.3, "direct_absorption_at_589_nm_per_μm": 0, "efficiency_of_an_ideal_solar_cell_0.5_μm_thick_by_direct_absorption_percent": 0.0}, "ground_state": {"method": "r²SCAN", "program": "dft", "energy_above_hull_meV_per_atom": 15, "magnetic_order": "none"}, "notes_on_the_results": {"notes": ["Every transition is moved up by 0.72 eV, which makes the least direct gap 3.99 eV, as in HSE06. That is also its band gap.", "The transition across r²SCAN's least direct gap, at Z, is forbidden or nearly so: its Kane energy 2|p|²/m is under 0.01 eV. The first transition at that point whose mean Kane energy is 1 eV or more lies 2.26 eV higher.", "Direct absorption that is under 1 per μm, but can still matter in a thick piece, begins at the least direct gap of 3.99 eV.", "Some polarisation reaches 1 per μm at 4.87 eV, and at 5.56 eV all of them do, a spread of 0.69 eV. By axis, it is first reached at 4.87 eV across c and 5.56 eV along c.", "Up to 11 eV, the mean ε₂, smoothed by 0.1 eV, has 5 peaks, of which the lowest in energy and the most prominent are 2.2 at 5.5 eV, 2.4 at 6.8 eV, 2.4 at 7.5 eV and 1.9 at 9.8 eV."]}, "run_times": {"this_property": ["HSE06 single point with band energies (6 atoms, 64 k-points, bands at 1 k-point): 3 s on 16 vCPUs (AMD EPYC).", "r²SCAN single point with independent-particle optics (6 atoms, 245 k-points, 49 bands, k·p interpolation between the k-points): 11 s on 4 vCPUs (AMD EPYC).", "r²SCAN single point with independent-particle optics (6 atoms, 245 k-points, 1 k-point for the optics, 21 empty bands): 3 s on 4 vCPUs (AMD EPYC).", "Together these used 1.7 vCPU-minutes."]}}